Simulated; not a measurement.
{"formula": "CeUH2Br4", "space_group": "P-6m2", "property": "effective masses", "method": {"name": "r²SCAN+rVV10 without spin–orbit coupling or phonons, as the bare bands' conductivity masses, averaged over each edge's carriers at 300 K", "program": "The DFT code and BoltzTraP2 26.3.1"}, "notes": ["A carrier's mass is the harmonic mean over directions.", "The distance to the next band is the least at one k-point, among the states within 0.1 eV of the edge.", "The masses are averaged over magnetic domains.", "The moments are held in their order, which a real crystal may have lost at 300 K. Another order, even of nearly the same energy, can halve or double a heavy mass.", "Values are capped at 50 mₑ. A heavier mass is only rough, and the interpolation's noise can make it far too light.", "In reality an actinide's 5f bands are much changed by spin–orbit coupling and by correlation, which are left out, so the figures for any edge that is made of them are only a rough guide.", "The remaining notes are on the crystal's structure and ground state.", "r²SCAN leaves the 4f electron of trivalent Ce at the Fermi level, which can make an insulator a metal. A partly filled 4f shell has several states in r²SCAN, and a calculation can end in one that is up to 0.1 eV per atom above the lowest.", "A partly filled 5f shell has several states in r²SCAN, and a calculation can end in one that is up to 0.1 eV per atom above the lowest, with another gap and another ranking of the magnetic orders.", "The ground state's moments on uranium are the spins alone, without the orbital moments that spin–orbit coupling brings. The real moments on uranium, and their order, may be quite different, or they may vanish.", "r²SCAN puts the filled 5f levels of uranium too high and the empty ones too low, so the real gap may be much wider than r²SCAN's, as it was by 1.5 to 2 eV in our tests of three dioxides.", "The ground state's two gaps alone don't show whether spin–orbit coupling has inverted the bands.", "r²SCAN+rVV10 can choose the wrong magnetic order, or give one to a crystal that really has none."], "caution": "Some of these results are doubtful; see the notes after them.", "values": {"electron_mass_mₑ": 39, "electron_masses_by_direction_mₑ": {"in the ab plane": 26, "along c": "over 50"}, "electron_density_of_states_mass_mₑ": 13, "effective_density_of_conduction_states_at_300_K_per_cm3": 1.1e+21, "distance_to_the_next_conduction_band_of_its_spin_eV": 0.06, "hole_mass_mₑ": 38, "hole_masses_by_direction_mₑ": {"in the ab plane": 25, "along c": "over 50"}, "hole_density_of_states_mass_mₑ": 19, "effective_density_of_valence_states_at_300_K_per_cm3": 2.1e+21, "distance_to_the_next_valence_band_of_its_spin_eV": 0.0}, "structure": {"cell": {"a": 4.005, "c": 13.986}, "sites": [["Ce", "1a", 0, 0, 0], ["U", "1b", 0, 0, 0.5], ["H", "1c", "1/3", "2/3", 0], ["H", "1f", "2/3", "1/3", 0.5], ["Br", "2h", "1/3", "2/3", 0.3608], ["Br", "2i", "2/3", "1/3", 0.1397]], "relaxed_in": "r²SCAN+rVV10", "starting_structure": "a calculated one from the Open Quantum Materials Database"}, "ground_state": {"method": "r²SCAN+rVV10", "program": "dft", "energy_above_hull_meV_per_atom": 0, "magnetic_order": "antiferromagnetic"}, "notes_on_the_results": {"notes": ["Spin–orbit coupling, which is left out, takes much of r²SCAN+rVV10's gap, so the real masses may be far from these, and even several times lighter.", "Electrons: 26.2 mₑ in the ab plane and over 100000 along c, with a harmonic mean of 39.2. Their density-of-states mass, with all bands and valleys, is 12.5 mₑ. At the edge's own wavevector, the next band of its spin lies 0.16 eV higher. Among the states within 0.1 eV of the edge, that vertical distance falls to about 0.06 eV.", "Holes: 25.2 mₑ in the ab plane and 95000 along c, with a harmonic mean of 37.9. Their density-of-states mass, with all bands and valleys, is 19.4 mₑ. At the edge's own wavevector, the next band of its spin lies 0.02 eV lower. Among the states within 0.1 eV of the edge, that vertical distance falls to zero.", "The gap of these bands, 0.18 eV, is well under HSE06's, 2.40, so their edges may be other states than the real ones, or have other shapes.", "The conduction band may be cerium's 4f, which r²SCAN misplaces.", "The magnetic cell is twice as large as the crystal's primitive cell. That folds the bands, so the next band can be the same one, brought from another wavevector.", "The remaining notes are on the crystal's structure and ground state.", "A distortion to a lower symmetry shifts atoms by up to 0.01 Å, which is averaged out in the structure that is given."], "on_the_method": {"known_error": "We have no test on magnets or on bands as narrow as its electrons' and holes', whose masses depend strongly on the functional, and whose real carriers often hop as small polarons."}}, "run_times": {"this_property": ["r²SCAN+rVV10 single point with band energies, 7 runs (16 atoms, 96 k-points, spin-polarised): from 43 s (bands at 1 k-point) to 4.7 min (bands at 320 k-points) on 16 vCPUs, summing to 15 min.", "BoltzTraP2, band interpolation and Boltzmann transport (16 atoms, 12 bands, 36 irreducible k-points): 5 s on 4 vCPUs (Intel Xeon).", "Together these used 4.0 vCPU-hours."]}}